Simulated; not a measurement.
{"formula": "BaAu2GeS4", "space_group": "C222_1", "property": "relaxed structure and formation energy", "method": {"name": "r²SCAN", "program": "dft", "known_error": "On compounds other than oxides and halides in our tests, it missed measured formation enthalpies by 0.06 eV per atom and volumes by 1.6% on average. Its competing phases and elements may have used one too. Put on one zero, their energies agreed within 0.13 meV per atom in nine of ten, but about one magnetic run in fifty ended in another state."}, "notes": ["A learned potential took the relaxation's first steps, and DFT finished it. No distortion of lower symmetry was looked for, except any that an order of spins or orbitals brings, so the crystal may be unstable against one.", "The values with spin–orbit coupling rest on a further run, with no atom moved. All the others leave it out.", "The hull is built from a list of measured and predicted phases of these elements, in the same method. Most of those were relaxed by a learned potential and then loosely by DFT, which in a few left the potential's cell as it was.", "In our tests the cohesive energies of 22 transition metals missed by 0.4 eV per atom on average, and a compound carries its elements' errors in proportion.", "A label such as S1 counts that element's sites, in the structure's order.", "The formation energy is relative to bcc Ba, fcc Au, diamond Ge and orthorhombic S₈.", "Our list of phases has no other structure of this formula, so none was compared.", "The gap in r²SCAN is typically 20 to 30% too narrow, by our tests."], "structure": {"cell": {"a": 6.471, "b": 11.122, "c": 11.096}, "sites": [["Ba", "4b", 0, 0.2272, 0.25], ["Au", "8c", 0.0207, 0.0925, 0.5932], ["Ge", "4a", 0.4791, 0, 0], ["S", "8c", 0.1806, 0.335, 1], ["S", "8c", 0.2167, 0.4903, 0.3324]], "relaxed_in": "r²SCAN", "before_relaxation": {"source": "a guess, made by putting other elements into another crystal's structure, and relaxing or resizing it with learned potentials", "space_group": "C222_1", "cell": {"a": 6.478, "b": 11.13, "c": 11.056}, "sites": [["Ba", "4b", 0, 0.2274, 0.25], ["Au", "8c", 0.0231, 0.093, 0.5918], ["Ge", "4a", 0.4772, 0, 0], ["S", "8c", 0.1784, 0.3349, 0.9983], ["S", "8c", 0.219, 0.489, 0.3321]]}}, "values": {"formation_energy_eV_per_atom": -0.887, "energy_above_hull_meV_per_atom": 0, "cohesive_energy_eV_per_atom": 3.96, "band_gap_eV": 1.26, "gap_is_direct": false, "least_direct_gap_eV": 1.5, "density_g_per_cm3": 6.09, "volume_Å3_per_atom": 24.95, "magnetic_order": "none", "formation_energy_with_spin_orbit_eV_per_atom": -0.878, "band_gap_with_spin_orbit_eV": 1.18, "least_direct_gap_with_spin_orbit_eV": 1.42, "dimensions_of_bonding": 3, "is_polar": false, "nearest_neighbours_Å": {"Ge–S": 2.25, "Au–S": 2.32, "Ba–S": 3.24}, "neighbours": {"Ba": "8 S at 3.24 to 3.53 Å", "Au": "4 S (2 at 2.32 to 2.34 and 2 at 3.17 to 3.28 Å, the nearest two 174° apart) and 1 Au at 2.92 Å [AuS₄, with angles of 84 to 174°; 2 more S at 3.61 to 3.68 Å]", "Ge": "4 S at 2.25 Å [GeS₄ tetrahedron]", "S1": "1 Ge at 2.25 Å, 2 Au at 2.34 and 3.17 Å and 2 Ba at 3.24 and 3.53 Å", "S2": "1 Ge at 2.25 Å, 2 Au at 2.32 and 3.28 Å and 2 Ba at 3.34 and 3.37 Å"}, "shortest_distances_of_other_pairs_Å": {"Au–Ge": 3.55, "Ba–Au": 3.96}, "lowest_mixture_of_other_formulas": [{"formula": "BaGeS3", "space_group": "P2_1/c", "share_of_atoms": 0.625, "formation_energy_eV_per_atom": -1.338, "structure_is_from": "the Materials Project"}, {"formula": "Au2S", "space_group": "Pn-3m", "share_of_atoms": 0.375, "formation_energy_eV_per_atom": -0.112, "structure_is_from": "the Materials Project"}], "energy_above_that_mixture_meV_per_atom": -9}, "notes_on_the_results": {"notes": ["Through its 8 S, Ba shares edges with 8 Au and 2 Ge, and corners with 8 Ba and 4 Ge. Through its 4 S, Au shares edges with 4 Ba and 1 Au, and corners with 2 Au (Au–S–Au 141°) and 4 Ge. Through its 4 S, Ge shares edges with 2 Ba, and corners with 4 Ba and 8 Au.", "The relaxed crystal is itself among the listed phases, one built by analogy with a form of BaAu₂SnS₄.", "No moments survive from a start with parallel spins.", "The band gap is indirect, from the zone-boundary point k = (0, 1, 0) to Γ. The least direct gap lies at the zone-boundary point k = (0, 1, 0). Here k is in the reciprocal axes of the conventional cell."]}, "run_times": {"relaxation_and_ground_state": ["The learned potential PET-MAD, first guess at the structure, which DFT may not use (16 atoms): 12 s on 4 vCPUs (AMD EPYC).", "r²SCAN single point, 3 runs (16 atoms): from 13 s (18 k-points) to 37 s (108 k-points) on 4 vCPUs (AMD EPYC), summing to 74 s.", "r²SCAN relaxation (16 atoms, 24 k-points, 5 steps): 24 s on 4 vCPUs (AMD EPYC).", "r²SCAN single point with band energies (16 atoms, 24 k-points, bands at 54 k-points): 16 s on 16 vCPUs (AMD EPYC).", "r²SCAN single point with band energies (16 atoms, 24 k-points, bands at 8 k-points): 24 s on 4 vCPUs (AMD EPYC).", "r²SCAN+SOC single point with band energies (16 atoms, 18 k-points, bands at 10 k-points): 30 s on 16 vCPUs (AMD EPYC).", "Together these used 21 vCPU-minutes."]}}